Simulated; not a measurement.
{"formula": "CaCrO3", "space_group": "C2/c", "property": "orbital make-up of the electronic states", "method": {"name": "r²SCAN+U (U = 1 eV on Cr), with Löwdin's projections of the states", "program": "our DFT code", "known_error": "In our tests on eleven compounds of Cr to Ni, VASP's U, which acts on other orbitals than our DFT code's, gave the d states 1 to 9 points more of the valence edge, in one made the lowest empty state another band's, and moved the d states' centre up by up to 0.4 eV and the anion's p down by up to 0.6 in the five where those were compared, while another choice of orbitals often changes a share by 10 to 60% of itself."}, "notes": ["Our DFT code projects the states on free atoms' orbitals, made orthogonal by Löwdin's method, and our own script averages over energy, so counts and shares are approximate.", "A shell's centre is the mean energy of the middle 80% of its filled states, over all its element's atoms, and its marks are the means around their 10% and 90% points. Its count includes its share of the bonds, so a formally empty shell has one too.", "What a shell has below the lowest energy that is counted, as in the 2s bands of N, O and F, is left out, so its count can be short.", "Energies are from the valence-band top, and states are counted down to −12 eV. A shell may have gaps between its marks, so its centre is a mean and needn't be a level. Weight in a distant band can pull a mark far out, and the centre too.", "The U lowers the filled states of the shell that it acts on and raises the empty ones, so these figures depend on its size.", "The shares of the highest filled and the lowest empty state are means over any states that are degenerate with them. Those within 0.3 eV can differ, since a flatter band nearby can outweigh that state.", "The rest of the states lies in shells that aren't named, such as most elements' outer s, or in no orbital, as between the atoms. Most metals' empty p shells aren't projected on, so their neighbours' counts and shares take in part of that weight.", "The empty d shell of Ca is projected on for the shares, and not for the counts.", "The d shell of Ca is wide enough to take in part of the neighbours' states, so its weight in the filled states can be too high.", "The remaining notes are on the crystal's structure and ground state.", "r²SCAN+U can choose the wrong magnetic order, or give one to a crystal that really has none.", "With a U, an order of the d orbitals can distort a crystal far more than it really does."], "caution": "The crystal's structure or ground state is in some doubt; see the notes after the results.", "structure": {"cell": {"a": 9.036, "b": 5.354, "c": 5.335, "beta": 125.67}, "sites": [["Ca", "4e", 0, 0.2414, 0.25], ["Cr", "4c", 0.25, 0.25, 0], ["O", "4e", 0, 0.6779, 0.25], ["O", "8f", 0.2105, 0.0032, 0.6979]], "relaxed_in": "r²SCAN+U (U = 1 eV on Cr)", "starting_structure": "a calculated one from the Open Quantum Materials Database"}, "values": {"filled_shells": {"Cr 3d": {"electrons_per_atom": 4.0, "centre_eV": -3.62, "lower_mark_eV": -5.7, "upper_mark_eV": -0.5}, "O 2p": {"electrons_per_atom": 5.0, "centre_eV": -3.25, "lower_mark_eV": -5.5, "upper_mark_eV": -1.1}}, "shares_within_0.3_eV_of_the_valence_band_top_percent": {"O 2p": 51, "Cr 3d": 43, "Ca 3d": 3, "the rest": 3}, "shares_within_0.3_eV_of_the_conduction_band_bottom_percent": {"Cr 3d": 65, "O 2p": 29, "Ca 3d": 2, "the rest": 4}, "shares_of_the_highest_filled_state_percent": {"O 2p": 56, "Cr 3d": 41, "the rest": 4}, "shares_of_the_lowest_empty_state_percent": {"Cr 3d": 74, "O 2p": 18, "Ca 3d": 3, "the rest": 5}}, "ground_state": {"method": "r²SCAN+U", "program": "our DFT code", "energy_above_hull_meV_per_atom": 56, "magnetic_order": "antiferromagnetic"}, "notes_on_the_results": {"notes": ["The remaining notes are on the crystal's structure and ground state.", "The crystal's relaxation began in space group R-3c with 10 atoms in the primitive cell, and didn't keep that symmetry.", "Another structure of this formula, one from the Materials Project in space group Pnma, lies 11 meV per atom below the crystal.", "The electrons with a U may settle in several states, and this is the lowest that a search found in this cell.", "In our tests on oxides of tetravalent or pentavalent Cr, so narrow a gap in r²SCAN with a U was typically a quarter of HSE06's. So it may be several times too narrow, though the only one that we could set against measurement was too wide."]}, "run_times": {"this_property": ["Our DFT code, r²SCAN+U single point with density of states, 2 runs (20 atoms, 144 k-points, 968-point k-mesh for the density of states, spin-polarised): 52 to 54 s each on 16 vCPUs (AMD EPYC).", "Of these, the runs added for the analysis of the shells (methods run: r²SCAN+U) used 14 vCPU-minutes.", "Of these, the runs added for the analysis of the band edges (methods run: r²SCAN+U) used 14 vCPU-minutes.", "A calculation may also rest on runs that weren't added for it."]}}